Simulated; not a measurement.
{"formula": "ScNbFe4", "space_group": "F-43m", "property": "electric field gradients and quadrupole couplings", "method": {"name": "r²SCAN", "program": "dft", "known_error": "In our tests on 74 crystals, none a known magnet or with a U, 83 quadrupole couplings lay typically 10% from the measured ones, but small ones can be far off, and in four salts with nearly degenerate d orbitals Fe's Mössbauer splittings were mostly 1.6 to 3 times too large."}, "notes": ["The gradients are for atoms at rest. Vzz is the tensor's principal value of largest size.", "The gradients are those of the magnetic state, whose order, uneven filling of the orbitals or slight distortion can give a site a gradient or an asymmetry that the structure's symmetry forbids. Where it makes a site's atoms differ, the largest is given.", "The remaining notes are on the crystal's structure and ground state.", "r²SCAN puts the magnetic metals Cr, Fe and Co too low in energy beside many of their compounds, so one that has been made can seem unstable, most of all where that element is among its competing phases.", "r²SCAN can give a metal moments that are too large, or that the real one lacks, and can choose the wrong order."], "values": {"sites": {"Sc": {"Vzz_1e21_V_per_m2": 0.0}, "Nb": {"Vzz_1e21_V_per_m2": 0.0}, "Fe": {"Vzz_1e21_V_per_m2": -6.09, "asymmetry": 0.0, "Vzz_axis": "along ⟨111⟩"}}}, "structure": {"cell": {"a": 6.966}, "sites": [["Sc", "4a", 0, 0, 0], ["Nb", "4c", 0.25, 0.25, 0.25], ["Fe", "16e", 0.6251, 0.6251, 0.6251]], "relaxed_in": "r²SCAN", "starting_structure": "a calculated one from the Open Quantum Materials Database"}, "ground_state": {"method": "r²SCAN", "program": "dft", "energy_above_hull_meV_per_atom": 7, "magnetic_order": "ferrimagnetic"}, "notes_on_the_results": {"notes": ["Among the atoms of Fe, Vzz lies along 4 different directions.", "By Löwdin's projections, Fe's d orbitals hold 6.77 electrons, and dxy + dx²−y² − (dxz + dyz)/2 − dz² is −0.10, with z along the axis of Vzz. These counts move charge from anions to cations, so they compare only between sites with like neighbours, and to about 0.03 electron. A positive imbalance makes Vzz more positive, but uneven p orbitals, which aren't counted, often outweigh it."]}, "run_times": {"this_property": ["r²SCAN single point with electric field gradients (6 atoms, 17×17×17 k-mesh, spin-polarised): 32 s on 16 vCPUs (AMD EPYC).", "r²SCAN single point with electric field gradients (6 atoms, 13×13×13 k-mesh, spin-polarised): 55 s on 4 vCPUs (AMD EPYC).", "r²SCAN single point (6 atoms, 1,024 k-points, spin-polarised): 39 s on 4 vCPUs (AMD EPYC).", "Together these used 15 vCPU-minutes."]}}